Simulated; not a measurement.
{"material": "amorphous Si₆₆Ge₃₄ oxide", "family": "silicate glasses and oxynitrides", "design": {"base": "Si", "second": "Ge", "second_percent": 34, "third": null, "third_percent": 0, "fourth": null, "fourth_percent": 0, "nitrogen": 0}, "nominal_atomic_percent": {"Ge": 11.33, "O": 66.67, "Si": 22.0}, "method": "One cell of this glass, which learned potentials quenched from the melt and DFT then relaxed. One cell's values scatter about the glass's. Springs kept the hot anions from pairing. So fast a quench leaves more disorder than a real glass has, and the composition may really crystallise or unmix. VASP then calculated the cells in r²SCAN+rVV10 at one k-point, without spin. A cell counts as relaxed if no force is over 0.15 eV/Å. A learned potential proposes how the ions follow a strain or a field, and directions in which it slides are pinned. That can leave one cell's modulus a fifth too high. The moduli are Voigt's averages, an upper bound. Neighbours are counted within 1.32 times the cation's usual distance to its three nearest anions, and their means are over the cations. The mean bond length averages each kind of bond's median. The formation energy is from the elements' crystals and molecules, whose runs had their own cutoff and k-meshes, with no correction. The electrons' responses are plain r²SCAN's. The spectrum is of independent electrons on a finer mesh, with the empty bands raised by HSE06's shift. Tauc's line is fitted where α is 30,000 to 200,000 per cm, and no gap is given where it ends well below the cells' lowest transitions. The index is at 633 nm, from ε∞ in a finite field, with that spectrum's dispersion.", "check_against_measurements": {"summary": "Against measurements on dense films and bulk glasses of oxides and oxynitrides, this method's mean error, and its root-mean-square error in a change, were: density 1% low and 5% (45 cases); Young's modulus 18% low and 21% (29 cases); index 1% high and 3% (34 cases); dielectric constant κ 3% low and 37% (76 cases); Tauc gap 13% low and 23% (31 cases, and 1 with no value). Over amorphous materials of all sorts, they were 1% high and 2% for 50 bond lengths, and 1% high and 13% for 53 coordination numbers. No formation energy or thermal conductivity was compared.", "properties": {"density": {"bar": "met", "least_change_taken_as_resolved": "12%"}, "Young's modulus": {"bar": "missed, with an error in a change of 21% (23% among films), against a bar of 11% and 64% for predicting no change", "least_change_taken_as_resolved": "26%"}, "refractive index": {"bar": "missed, with an error in a change of 4.1% among films, against a bar of 3.5% and 19% for predicting no change", "least_change_taken_as_resolved": "7%"}, "dielectric constant κ": {"bar": "missed, with an error in a change of 37% (45% among films), against a bar of 15% and 90% for predicting no change", "least_change_taken_as_resolved": "57%"}, "Tauc gap": {"bar": "missed, with an error in a change of 23%, against a bar of 9% and 39% for predicting no change", "least_change_taken_as_resolved": "26%"}, "mean bond length": {"bar": "missed, with an error in a change of 2.7% among films, against a bar of 2% and 22% for predicting no change", "least_change_taken_as_resolved": "4%"}, "mean coordination number": {"bar": "missed, with an error in a change of 13% (15% among films), against a bar of 10% and 69% for predicting no change", "least_change_taken_as_resolved": "17%"}}}, "atoms_in_the_cell": {"Ge": 12, "O": 68, "Si": 22}, "density_g_per_cm3": 2.773, "youngs_modulus_gpa": 59.575, "mean_coordination": 4.029, "mean_bond_length_angstrom": 1.665, "formation_energy_ev_per_atom": -2.507, "static_dielectric_constant": 4.429, "refractive_index": 1.53, "bulk_modulus_gpa": 31.988, "shear_modulus_gpa": 25.04, "electronic_dielectric_constant": 2.308, "hse06_gap_between_levels_at_gamma_ev": 4.688, "failures": [], "structure_from_the_learned_potential": {"cubic_cell_side_angstrom": 11.601, "positions_angstrom": {"Ge": [[3.288, 3.203, 4.126], [2.489, 1.835, 10.297], [5.896, 4.814, 3.177], [10.184, 4.875, 9.16], [1.698, 4.418, 8.622], [6.038, 8.595, 4.744], [5.544, 11.36, 0.47], [5.707, 6.827, 7.693], [10.661, 7.732, 7.817], [5.019, 8.804, 10.014], [5.783, 6.413, 0.502], [6.097, 3.452, 11.151]], "O": [[9.329, 8.669, 2.004], [2.209, 9.525, 2.804], [3.04, 2.107, 5.436], [9.808, 5.423, 10.771], [11.538, 8.192, 9.308], [7.267, 8.058, 3.622], [1.845, 6.649, 5.436], [7.793, 3.711, 11.354], [3.412, 8.009, 9.984], [7.498, 6.329, 0.14], [3.343, 2.163, 2.748], [5.123, 4.885, 11.408], [1.894, 6.014, 9.26], [0.099, 9.705, 1.17], [5.842, 1.05, 3.277], [4.006, 6.517, 7.794], [0.302, 0.645, 7.486], [1.533, 0.288, 1.943], [5.295, 7.988, 0.072], [4.48, 9.947, 8.629], [5.723, 2.988, 9.548], [8.073, 1.621, 2.001], [11.078, 2.206, 5.491], [2.173, 9.269, 5.342], [6.138, 3.487, 2.041], [0.886, 1.236, 9.994], [2.078, 8.139, 7.661], [3.704, 0.587, 10.003], [5.406, 0.997, 5.769], [9.424, 8.921, 8.32], [9.565, 9.036, 4.576], [2.053, 4.421, 6.914], [9.424, 1.496, 7.437], [11.469, 4.885, 5.604], [9.907, 3.928, 3.79], [11.485, 8.132, 6.336], [9.499, 11.128, 1.004], [8.831, 11.263, 3.504], [6.287, 5.158, 7.881], [3.498, 0.566, 7.455], [5.419, 6.185, 2.233], [9.177, 3.835, 6.267], [0.056, 3.96, 8.995], [4.401, 8.461, 4.096], [2.769, 3.304, 9.418], [2.672, 2.139, 0.382], [4.596, 3.062, 7.254], [5.735, 10.341, 10.744], [6.196, 7.549, 6.151], [8.946, 3.699, 8.87], [4.75, 4.187, 4.314], [1.992, 4.345, 4.206], [6.18, 7.818, 9.051], [6.896, 10.969, 1.553], [9.093, 4.928, 1.64], [7.471, 4.972, 3.866], [10.915, 10.832, 9.529], [9.737, 9.052, 11.064], [3.889, 11.029, 4.201], [9.479, 6.591, 3.63], [6.332, 10.339, 4.824], [7.093, 2.7, 7.374], [11.457, 10.646, 3.557], [10.103, 6.092, 7.904], [1.9, 10.691, 8.851], [5.908, 1.676, 0.487], [4.021, 11.548, 1.291], [10.214, 11.29, 5.747]], "Si": [[3.456, 11.161, 8.722], [8.972, 5.108, 3.225], [2.888, 1.108, 1.61], [10.442, 3.69, 5.285], [3.185, 9.553, 4.106], [2.851, 7.212, 8.72], [1.462, 5.086, 5.557], [10.671, 1.01, 6.529], [0.589, 0.028, 8.952], [8.349, 0.01, 2.01], [10.09, 9.607, 0.924], [5.909, 3.58, 8.028], [10.041, 10.563, 4.343], [0.934, 10.436, 2.364], [4.153, 1.689, 6.529], [5.384, 0.019, 4.496], [10.378, 9.316, 9.617], [1.511, 8.054, 6.174], [6.496, 1.931, 2.095], [8.668, 2.916, 7.489], [8.554, 5.11, 0.145], [8.888, 8.083, 3.462]]}}, "structure_relaxed_by_dft": {"cubic_cell_side_angstrom": 11.556, "positions_angstrom": {"Ge": [[3.263, 3.184, 4.12], [2.509, 1.842, 10.259], [5.876, 4.792, 3.177], [10.122, 4.87, 9.097], [1.684, 4.412, 8.56], [6.016, 8.542, 4.719], [5.546, 11.324, 0.446], [5.683, 6.778, 7.676], [10.577, 7.729, 7.754], [5.021, 8.77, 9.986], [5.755, 6.42, 0.53], [6.051, 3.455, 11.14]], "O": [[9.297, 8.64, 2.002], [2.206, 9.461, 2.761], [2.982, 2.075, 5.415], [9.77, 5.434, 10.708], [11.447, 8.17, 9.256], [7.235, 7.987, 3.593], [1.844, 6.653, 5.411], [7.753, 3.725, 11.299], [3.404, 7.974, 9.967], [7.481, 6.336, 0.205], [3.345, 2.137, 2.75], [5.086, 4.912, 11.356], [1.826, 6.017, 9.196], [0.103, 9.642, 1.116], [5.84, 1.06, 3.277], [3.975, 6.485, 7.775], [0.338, 0.641, 7.492], [1.527, 0.275, 1.903], [5.283, 8.007, 0.107], [4.463, 9.885, 8.589], [5.673, 2.971, 9.537], [8.066, 1.647, 1.998], [11.081, 2.206, 5.505], [2.158, 9.272, 5.31], [6.083, 3.48, 2.001], [0.895, 1.244, 9.999], [2.074, 8.149, 7.632], [3.72, 0.587, 9.96], [5.362, 0.974, 5.758], [9.345, 8.932, 8.249], [9.502, 8.997, 4.578], [2.083, 4.41, 6.861], [9.403, 1.473, 7.419], [11.426, 4.89, 5.618], [9.92, 3.894, 3.776], [11.431, 8.135, 6.292], [9.494, 11.101, 1.005], [8.816, 11.242, 3.507], [6.257, 5.109, 7.852], [3.429, 0.532, 7.421], [5.385, 6.177, 2.26], [9.131, 3.797, 6.238], [0.03, 3.941, 8.882], [4.376, 8.406, 4.084], [2.759, 3.319, 9.382], [2.715, 2.149, 0.385], [4.548, 3.025, 7.234], [5.777, 10.315, 10.668], [6.182, 7.51, 6.137], [8.884, 3.686, 8.836], [4.74, 4.146, 4.323], [1.976, 4.342, 4.168], [6.175, 7.756, 9.04], [6.894, 10.945, 1.547], [9.104, 4.89, 1.623], [7.472, 4.895, 3.837], [10.843, 10.807, 9.519], [9.633, 9.015, 11.009], [3.883, 10.984, 4.148], [9.463, 6.551, 3.621], [6.323, 10.286, 4.79], [7.046, 2.646, 7.358], [11.414, 10.563, 3.515], [10.003, 6.094, 7.845], [1.884, 10.627, 8.895], [5.902, 1.667, 0.472], [4.025, 11.491, 1.284], [10.233, 11.233, 5.734]], "Si": [[3.435, 11.096, 8.698], [8.974, 5.063, 3.205], [2.892, 1.095, 1.603], [10.422, 3.677, 5.285], [3.173, 9.513, 4.066], [2.825, 7.202, 8.695], [1.464, 5.09, 5.523], [10.667, 1.0, 6.527], [0.584, 0.028, 8.967], [8.343, 0.035, 2.009], [10.042, 9.565, 0.903], [5.863, 3.534, 8.011], [10.016, 10.512, 4.333], [0.934, 10.371, 2.315], [4.098, 1.657, 6.507], [5.373, 0.014, 4.472], [10.284, 9.295, 9.568], [1.503, 8.059, 6.145], [6.481, 1.928, 2.082], [8.618, 2.88, 7.465], [8.53, 5.108, 0.147], [8.855, 8.037, 3.449]]}}, "run_times": ["melt and quench on the learned potential PET-MAD-S 1.6 (with VASP's single points, to correct its pressure), 3 runs (99 atoms): 7,002 to 11,638 s each on 4 vCPUs (AMD EPYC).", "r²SCAN+rVV10 relaxation in VASP, 6 runs (99 to 102 atoms): 489 to 2,331 s each on 16 vCPUs (AMD EPYC, Intel Xeon).", "r²SCAN response to a field in VASP, 4 runs (99 to 102 atoms): 1,386 to 2,707 s each on 16 vCPUs (AMD EPYC, Intel Xeon).", "r²SCAN response to a field in VASP (again, by damped steps, as the Born charges had missed their sum rule), 4 runs (99 to 102 atoms): 1,518 to 4,916 s each on 16 vCPUs (AMD EPYC, Intel Xeon).", "r²SCAN+rVV10 force constants in VASP, 4 runs (99 to 102 atoms): 758 to 1,797 s each on 16 vCPUs (AMD EPYC).", "r²SCAN+rVV10 elastic constants in VASP, 6 runs (99 to 102 atoms): 1,521 to 2,705 s each on 16 vCPUs (AMD EPYC, Intel Xeon).", "HSE06 levels in VASP, 4 runs (99 to 102 atoms): 212 to 267 s each on 16 vCPUs (AMD EPYC, Intel Xeon).", "r²SCAN optical spectrum in VASP, 4 runs (99 to 102 atoms): 696 to 965 s each on 16 vCPUs (AMD EPYC, Intel Xeon).", "melt and quench on the learned potential PET-MAD-S 1.6, 3 runs (99 to 102 atoms): 4,370 to 5,298 s each on 4 vCPUs (Intel Xeon)."]}